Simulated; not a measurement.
{"what": "The least recoil energy that knocks O off a surface, as in sputtering and in the ion step of plasma atomic layer etching", "surface": "a rearranged form of α-cristobalite SiO₂(101) with NH₂", "kick": "It's given to the O atom, along the outward normal.", "series": "Other records change the material, its ending, the modifier, its coverage, the kicked atoms or the angle.", "method": "Born–Oppenheimer molecular dynamics in plane-wave PAW DFT, with r²SCAN in VASP, a cutoff of 400 eV and no dipole correction. It has Γ alone, Gaussian smearing of 0.08 eV, whose free energy it follows, and the PAW files H, N, O and Si.", "search": "The kicked atoms are given one common velocity, and the rest start still, at 0 K. Velocity Verlet moves them on VASP's forces, with no thermostat and a time step that keeps each move under about 0.1 Å. As bonds stretch, the electrons are solved again from spin-polarised starts, and a lower state is taken. A trial near the threshold then goes back to about where that state became the lower. The energy that it still gains is added to the outward motion of the kicked atoms and their ligands. A trial ends once the leading atom has turned back, or has come clear, with whatever it carries, by 2.5 Å more than the covalent radii's sum and at least 4 Å, or by 0.8 Å less once it's over the whole slab and pulled by under 0.2 eV/Å. One that does neither in 1.6 ps or 700 steps, or that nears the slab's next image, counts as not leaving. One that is clear counts as leaving if it has energy to spare. That is its kinetic energy along the normal, less the binding that remains and the numerical drift of the total energy, of which a hot molecule, or one with atoms that weren't kicked, is charged only its rise's share. The binding comes from the slab and the fragment calculated apart, each neutral and as it stands. Kicks are tried until one that takes it off and one that doesn't lie within 6%. That assumes that a stronger kick never does less, which can fail where the atom runs into others or can take them with it. Where that seemed likely, a weaker kick was tried too.", "limits": "This is one site and one direction, and counts only the first flight. What leaves is taken to be neutral, and the electrons stay in their lowest state that was found. Their total spin is free to change, which a real flight may be too quick for, and would then cost more. There are no vibrations, which would spread the threshold, and no spin–orbit coupling, which would lower it for a heavy open-shell atom. It isn't the ion energy at which sputtering begins, since an ion passes on only part of its energy, and that has to be turned outwards.", "check_against_measurements": "Three thresholds in r²SCAN were checked against electron-beam damage. A threshold's largest part is the energy to free an atom, which was checked by 24 elements' cohesive energies, without zero-point or spin–orbit terms. In r²SCAN those are a mean of 0.36 eV (6%) off, and the differences between elements 0.51 eV (25%), of which 94% have the right sign. The three thresholds meet the marks that were set beforehand, and those differences miss theirs, of 20%. Neither check has a surface of this sort, so it's unchecked.", "slab": "H₂₄N₈O₅₆Si₃₂, over 163 Å². The slab was cut from the bulk crystal, with two sheets of tetrahedra. Its lowest layers are held at the bulk's places, and their cut bonds are capped with H. Its top was annealed with the learned potential PET-MAD-S 1.6, and r²SCAN+rVV10 then chose among several forms. Its top sheet keeps the crystal's tilts. In r²SCAN+rVV10 another pattern of tilts is lower, by 9 meV for each NH₂. All that, and any count in its name, describes the surface as it was first made. A further search with nothing added, on learned potentials and then in DFT, found a rearranged form, which is the start here. Its energy against the first, in eV a cell, is -0.12 in r²SCAN+rVV10, +0.04 in RPBE and -0.10 in rev-vdW-DF2. Back bonds broken: none. New ones: none. A real surface needn't have this form. Its lattice is r²SCAN+rVV10's, from our DFT code. Its free atoms were relaxed in r²SCAN in VASP, to a largest force of 0.04 eV/Å.", "threshold_in_r²SCAN": {"eV": 11.7, "between_eV": [11.69, 12.33], "found": "where the spare energy vanishes, by interpolation", "the_O_leaves_just_above_it_as": "O", "ratio_to_the_frozen_removal_energy": 1.24}, "the_kicked_atoms": {"about": "In r²SCAN, before the kick. Bonds are judged by distance, up to 1.25 times the covalent radii's sum, but none is counted between a compound's cations, and only one for an H on a non-metal. Bader's charges scatter by about 0.1 e between like atoms.", "kicked_mass_Da": 16.0, "depth_of_the_O_under_the_highest_atom_Å": 2.29, "bonds_to_the_rest_Å": {"O–Si": [1.62, 1.62]}, "Bader_charges_e": {"the_kicked_O": -1.62, "mean_of_the_atoms_that_hold_it": {"Si": 3.21}}, "the_slab's_gap_on_these_k_points_eV": 5.65}, "frozen_removal_energy": {"about": "The energy to take the kicked atoms far away with every atom frozen, theirs and the slab's, as single points on the r²SCAN structure. The slab and the free atoms are each neutral, and each the lowest that a few starting spins led to. The other methods start from r²SCAN's electronic states, and only rVV10 has long-range dispersion. Nothing relaxes, so it's more than a desorption energy.", "eV": {"r²SCAN": 9.48, "r²SCAN+rVV10": 9.54, "PBEsol": 9.66, "RPBE": 8.74, "HSE06": 9.26}, "the_methods": "agree that it costs energy", "spread_eV": 0.92, "spread_%_of_r²SCAN's": 9.7, "moments_in_r²SCAN_μB": {"free O": 2, "the slab that is left": 0.0}}, "trials_in_r²SCAN": [{"kick_eV": 11.69, "outcome": "O comes clear, but would fall back", "after_fs": 159, "steps_calculated": 117, "highest_rise_Å": 4.64, "kinetic_energy_along_the_normal_eV": 0.12, "binding_that_remains_eV": 0.05, "spare_eV": -0.08, "gained_by_changes_of_spin_state_eV": 0.05, "drift_of_the_total_energy_%_of_the_kick": 1.3}, {"kick_eV": 12.33, "outcome": "O leaves", "after_fs": 95, "steps_calculated": 73, "highest_rise_Å": 4.96, "kinetic_energy_along_the_normal_eV": 1.16, "binding_that_remains_eV": 0.02, "spare_eV": 1.04, "gained_by_changes_of_spin_state_eV": 0.11, "drift_of_the_total_energy_%_of_the_kick": 0.8}, {"kick_eV": 13.57, "outcome": "O leaves", "after_fs": 64, "steps_calculated": 52, "highest_rise_Å": 4.59, "kinetic_energy_along_the_normal_eV": 2.77, "binding_that_remains_eV": 0.02, "spare_eV": 2.66, "gained_by_changes_of_spin_state_eV": 0.26, "drift_of_the_total_energy_%_of_the_kick": 0.7}], "the_slowest_flight_that_left": {"about": "In r²SCAN, after the kick of 12.33 eV. The rise, the kinetic energy and the pull are along the normal, for the centre of mass of the kicked atoms with any ligands that hung on them, less any that have broken away. Their moment is that within the PAW spheres, which hold only part of it.", "columns": ["fs", "rise_Å", "kinetic_energy_eV", "the_cell's_potential_energy_eV", "pull_back_eV_per_Å", "moment_μB"], "rows": [[4.52, 0.54, 10.54, 1.78, 5.9, 0.0], [9.71, 1.07, 6.84, 5.2, 7.36, 0.0], [15.21, 1.5, 3.98, 7.6, 4.98, 0.35], [23.78, 2.02, 2.53, 8.9, 1.69, 1.14], [34.28, 2.55, 1.8, 9.61, 0.98, 1.33], [44.78, 3.01, 1.46, 10.04, 0.52, 1.41], [56.78, 3.5, 1.28, 10.04, 0.25, 1.46], [70.28, 4.02, 1.21, 9.72, 0.03, 1.55], [83.78, 4.53, 1.18, 9.42, 0.06, 1.54]], "hardest_pull_eV_per_Å": 7.43, "at_a_rise_of_Å": 0.98, "as_O_comes_clear": {"angle_from_the_normal_deg": 18, "kinetic_energy_of_its_sideways_motion_eV": 0.12, "kinetic_energy_of_the_slab_eV": 1.91, "largest_move_of_an_atom_of_the_slab_Å": 0.89}}, "least_energy_of_a_particle_that_could_give_the_kick": {"about": "By the kinematics of one elastic head-on collision, from the r²SCAN threshold. They hold only for one direct hit from behind the atom, as by an electron that has crossed a thin foil, and aren't thresholds for a plasma's ions.", "an_ion_eV": {"He": 18.3, "Ne": 11.9, "Ar": 14.4, "Kr": 21.8, "Xe": 30.3}, "an_electron_keV": 79.4}, "tests_of_the_method": {"The frozen removal energy in r²SCAN on a shifted 2×2 mesh": {"eV": 9.48, "difference_eV": 0.01, "difference_%": 0.1}}, "structure": {"about": "In Å, with atoms counted from 0.", "cell": [[12.857, 0.0, 0.0], [-2.052, 12.692, 0.0], [0.0, 0.0, 23.1]], "symbols": ["O", "O", "O", "O", "Si", "Si", "Si", "Si", "O", "O", "O", "O", "Si", "Si", "Si", "Si", "O", "O", "O", "O", "O", "O", "O", "O", "Si", "Si", "Si", "Si", "O", "O", "O", "O", "H", "H", "H", "H", "H", "H", "H", "H", "Si", "O", "O", "O", "Si", "Si", "Si", "Si", "O", "O", "O", "N", "H", "H", "N", "H", "O", "O", "O", "H", "Si", "O", "O", "O", "Si", "Si", "Si", "Si", "O", "O", "O", "N", "H", "H", "N", "H", "O", "O", "O", "H", "Si", "O", "O", "O", "Si", "Si", "Si", "Si", "O", "O", "O", "N", "H", "H", "N", "H", "O", "O", "O", "H", "Si", "O", "O", "O", "Si", "Si", "Si", "Si", "O", "O", "O", "N", "H", "H", "N", "H", "O", "O", "O", "H"], "positions": [[7.535, 10.621, 3.332], [5.86, 1.102, 3.332], [11.262, 7.448, 3.332], [2.133, 4.275, 3.332], [8.264, 12.061, 3.355], [6.589, 2.542, 3.355], [-0.866, 8.888, 3.355], [2.862, 5.715, 3.355], [9.266, 0.518, 3.774], [5.539, 3.691, 3.774], [10.942, 10.037, 3.774], [1.812, 6.864, 3.774], [3.929, 9.813, 3.843], [2.254, 0.294, 3.843], [7.656, 6.64, 3.843], [11.383, 3.467, 3.843], [5.402, 9.162, 3.898], [1.675, 12.335, 3.898], [9.129, 5.989, 3.898], [0.0, 2.816, 3.898], [4.058, 11.358, 4.29], [2.383, 1.84, 4.29], [7.785, 8.186, 4.29], [11.512, 5.013, 4.29], [6.907, 9.536, 4.345], [5.232, 0.017, 4.345], [10.634, 6.363, 4.345], [1.505, 3.19, 4.345], [9.48, 12.096, 4.414], [7.806, 2.577, 4.414], [0.351, 8.923, 4.414], [4.078, 5.75, 4.414], [8.755, 12.333, 2.0], [7.08, 2.814, 2.0], [-0.375, 9.16, 2.0], [3.353, 5.987, 2.0], [3.405, 9.703, 2.474], [1.73, 0.184, 2.474], [7.132, 6.53, 2.474], [10.859, 3.357, 2.474], [9.103, 1.718, 4.858], [2.952, 9.019, 4.857], [6.922, 10.153, 5.835], [8.92, 1.157, 6.363], [6.294, 9.939, 7.303], [8.974, 1.706, 7.891], [4.527, 7.803, 8.417], [5.044, 12.241, 8.818], [8.347, 0.585, 8.876], [5.488, 8.533, 7.331], [5.269, 11.135, 7.655], [4.772, 11.427, 10.284], [5.005, 10.434, 10.317], [4.952, 11.88, 11.17], [5.168, 8.143, 9.962], [4.669, 7.79, 10.771], [4.395, 6.243, 8.0], [3.742, 13.122, 8.409], [3.02, 8.39, 8.376], [6.175, 8.046, 10.101], [7.428, -7.8, 4.858], [1.277, -0.5, 4.857], [5.247, 0.634, 5.835], [7.245, -8.361, 6.363], [4.619, 0.42, 7.303], [7.299, -7.813, 7.891], [2.852, -1.716, 8.417], [3.37, 2.722, 8.818], [6.672, -8.934, 8.876], [3.814, -0.986, 7.331], [3.595, 1.616, 7.655], [3.099, 1.908, 10.284], [3.33, 0.915, 10.316], [3.283, 2.36, 11.17], [3.493, -1.375, 9.962], [2.994, -1.728, 10.771], [2.72, -3.276, 8.0], [2.067, 3.603, 8.409], [1.346, -1.129, 8.376], [4.5, -1.472, 10.101], [-0.027, -1.455, 4.858], [-6.178, 5.846, 4.857], [-2.208, 6.98, 5.835], [-0.209, -2.015, 6.363], [-2.836, 6.766, 7.303], [-0.156, -1.467, 7.891], [-4.602, 4.631, 8.417], [-4.085, 9.068, 8.818], [-0.782, -2.588, 8.876], [-3.641, 5.361, 7.331], [-3.86, 7.962, 7.656], [-4.358, 8.255, 10.284], [-4.124, 7.262, 10.318], [-4.179, 8.707, 11.17], [-3.962, 4.97, 9.962], [-4.461, 4.617, 10.771], [-4.734, 3.07, 7.999], [-5.387, 9.95, 8.408], [-6.109, 5.217, 8.376], [-2.955, 4.873, 10.101], [3.701, -4.627, 4.858], [-2.451, 2.673, 4.858], [1.52, 3.807, 5.836], [3.518, -5.188, 6.363], [0.892, 3.593, 7.303], [3.571, -4.64, 7.891], [-0.875, 1.458, 8.417], [-0.358, 5.895, 8.818], [2.945, -5.761, 8.876], [0.086, 2.187, 7.331], [-0.132, 4.789, 7.656], [-0.631, 5.082, 10.284], [-0.397, 4.089, 10.318], [-0.453, 5.535, 11.171], [-0.234, 1.798, 9.962], [-0.734, 1.445, 10.771], [-1.007, -0.103, 8.0], [-1.66, 6.777, 8.408], [-2.382, 2.044, 8.376], [0.773, 1.701, 10.101]], "held_atoms": [0, 1, 2, 3, 4, 5, 6, 7, 8, 9, 10, 11, 12, 13, 14, 15, 16, 17, 18, 19, 20, 21, 22, 23, 24, 25, 26, 27, 28, 29, 30, 31, 32, 33, 34, 35, 36, 37, 38, 39], "kicked_atoms": [48], "direction_of_the_kick": [0, 0, 1], "moves_of_over_0.2_Å_by_the_end_of_the_trial_at_12.33_eV": {"Si 45": [-0.23, -0.22, 0.12], "Si 47": [0.23, 0.33, -0.01], "O 48": [-0.91, 0.27, 4.95], "O 49": [-0.16, 0.32, 0.11], "O 50": [0.36, 0.29, 0.04], "N 51": [0.19, 0.47, 0.05], "H 52": [0.22, 0.58, 0.43], "H 53": [-0.5, 0.68, -0.27], "H 55": [0.11, -0.27, 0.01], "O 56": [0.15, 0.15, -0.14], "O 57": [0.1, 0.15, 0.14], "O 69": [0.28, -0.08, 0.21], "H 79": [-0.13, -0.1, 0.19], "Si 87": [0.16, -0.11, 0.04], "O 88": [0.19, -0.11, -0.01], "O 96": [-0.04, -0.11, 0.27], "O 97": [0.19, -0.06, -0.03], "O 109": [-0.24, 0.04, 0.08], "O 118": [-0.22, -0.39, 0.25]}}, "run_times": ["r²SCAN relaxation in VASP (120 atoms): 414 s on 32 vCPUs (AMD EPYC).", "single point in VASP (r²SCAN), 7 runs (119 to 120 atoms): 85 to 470 s each on 32 vCPUs (AMD EPYC, Intel Xeon).", "single points of a free atom or molecule in VASP, in several spin states (r²SCAN) (1 atoms): 37 s on 16 vCPUs (AMD EPYC).", "a leg of a r²SCAN trajectory in VASP, 7 runs (120 atoms): 431 to 4,663 s each on 32 vCPUs (AMD EPYC, Intel Xeon).", "single points in VASP (r²SCAN, r²SCAN+rVV10, PBEsol, RPBE), 2 runs (119 to 120 atoms): 103 to 189 s each on 32 vCPUs (AMD EPYC).", "single points of a free atom or molecule in VASP, in several spin states (r²SCAN, r²SCAN+rVV10, PBEsol, RPBE) (1 atoms): 45 s on 16 vCPUs (AMD EPYC).", "r²SCAN single point in VASP, with Bader's charges by critic2 (120 atoms): 295 s on 32 vCPUs (Intel Xeon).", "single points in VASP (r²SCAN, HSE06), 2 runs (119 to 120 atoms): 339 to 452 s each on 32 vCPUs (AMD EPYC, Intel Xeon).", "single points of a free atom or molecule in VASP, in several spin states (r²SCAN, HSE06) (1 atoms): 55 s on 16 vCPUs (AMD EPYC)."]}